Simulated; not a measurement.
{"formula": "BaFe2O(BO3)2", "space_group": "R32", "property": "dielectric response", "method": {"name": "r²SCAN+U (U = 2.5 eV on Fe) finite displacements for the vibrations and the Born charges, by forces and Berry phases, and HSE06 perturbation theory for the electronic permittivity, at 0 K, in its magnetic order and averaged over that order's domains", "program": "dft", "known_error": "In our tests of this method on magnetic insulators in which HSE06 gave a value, most of them with a U, the electronic permittivity was typically 5% from the measured one (12 crystals, whose mean errors reached 10%), and the static one typically 7% (15, many measured at room temperature, whose mean errors reached 21%)."}, "notes": ["Perturbation theory here doesn't take r²SCAN with spin, so the electronic permittivity is HSE06's, on the same structure.", "The indices and the reflectance, at normal incidence, hold well below the gap and above the vibrations, and the polarisability is by Clausius and Mossotti's relation. A single permittivity is a mean over directions, and the single index and the reflectance follow from the mean electronic permittivity. The principal indices are listed lowest first, and the birefringence is their spread.", "Tensors have x along a and y in the plane of a and b, and a Born tensor is that of the atom at its site's listed position, with a row for each direction of the field. An element's sites are numbered in the structure's order.", "The listed frequencies are harmonic, at Γ and transverse, with each degenerate set given once. Stability away from Γ wasn't calculated.", "The static permittivity is for a cell that keeps its shape, so it leaves out any part from a piezoelectric strain.", "The remaining notes are on the crystal's structure and ground state.", "In our tests on oxides, the gap in r²SCAN with a U missed measured ones by 0.5 eV on average, and was about as often too wide as too narrow.", "r²SCAN+U can choose the wrong magnetic order, or give one to a crystal that really has none."], "caution": "Some of these results are doubtful; see the notes after them.", "structure": {"cell": {"a": 5.148, "c": 25.485}, "sites": [["Ba", "3a", 0, 0, 0], ["Fe", "6c", 0, 0, 0.4303], ["B", "6c", 0, 0, 0.2658], ["O", "3b", 0, 0, 0.5], ["O", "18f", 0.0405, 0.4388, 0.9348]], "relaxed_in": "r²SCAN+U (U = 2.5 eV on Fe)", "starting_structure": "a calculated one from the Alexandria database"}, "values": {"static_permittivity": 6.9, "electronic_permittivity": 2.88, "ionic_permittivity": 4.02, "refractive_index": 1.7, "principal_refractive_indices": [1.678, 1.678, 1.738], "birefringence": 0.06, "reflectance_below_the_gap": 0.067, "electronic_polarisability_Å3_per_formula_unit": 17.9, "static_permittivity_tensor": [[6.84, 0, 0], [0, 6.84, 0], [0, 0, 7.03]], "electronic_permittivity_tensor": [[2.82, 0, 0], [0, 2.82, 0], [0, 0, 3.02]], "born_charges_e": [{"site": "Ba", "mean": 2.79, "tensor": [[2.57, 0, 0], [0, 2.57, 0], [0, 0, 3.22]]}, {"site": "Fe", "mean": 2.92, "tensor": [[2.74, 0.19, 0], [-0.19, 2.74, 0], [0, 0, 3.28]]}, {"site": "B", "mean": 2.42, "tensor": [[3.4, 0.42, 0], [-0.42, 3.4, 0], [0, 0, 0.46]]}, {"site": "O1", "mean": -1.62, "tensor": [[-0.79, 0, 0], [0, -0.79, 0], [0, 0, -3.29]]}, {"site": "O2", "mean": -1.98, "tensor": [[-2.63, -0.86, -0.44], [-0.71, -2.07, 0.04], [-0.61, 0.08, -1.24]]}], "infrared_active_frequencies_cm-1": [21, 105, 105, 107, 176, 194, 222, 347, 377, 384, 644, 648, 717, 921, 1012, 1227, 1234], "permittivity_that_each_adds": [0.03, 0.86, 0.16, 0.82, 0.01, 0.07, 0.21, 0.35, 0.82, 0.03, 0.0, 0.06, 0.06, 0.08, 0.0, 0.43, 0.0], "other_optical_frequencies_cm-1": [148, 301, 450, 734, 1016], "highest_polar_longitudinal_frequency_cm-1": 1369}, "ground_state": {"method": "r²SCAN+U", "program": "dft", "energy_above_hull_meV_per_atom": 61, "magnetic_order": "antiferromagnetic"}, "notes_on_the_results": {"notes": ["Of the 4.02 that the ions add to the mean permittivity, 0.86 comes from the vibration at 105 cm⁻¹ (kinetic energy 51% Ba, 24% O and 23% Fe), 0.82 from that at 107 cm⁻¹ (60% O and 35% Ba) and 0.82 from that at 377 cm⁻¹ (62% O and 34% Fe). The polar vibrations' mean frequency, weighted by what each adds and taken over inverse squares, is 148 cm⁻¹. That leaves out those under 105 cm⁻¹, which together add only 0.03.", "The lowest optical vibration's kinetic energy is 71% O and 21% Fe, and the highest one's 74% B and 26% O.", "The lowest vibration at Γ, at 21 cm⁻¹, is too near zero to tell whether the crystal would distort.", "For comparison, the crystal was relaxed again and calculated wholly in PBEsol, with a U of 3.5 eV on Fe. Its volume there is 1.2% smaller. Its gap on the k-mesh is then 2.79 eV. That gives a mean electronic permittivity of 3.37 and a static one of 7.54, with the lowest vibration at 25 cm⁻¹. That relaxation, and any run in PBEsol with phonons or Berry phases, count in this record's times, but not in its values.", "The remaining notes are on the crystal's structure and ground state.", "In its magnetic order, a distortion shifts atoms by up to 0.01 Å, which is averaged out in the structure that is given."]}, "run_times": {"this_property": ["r²SCAN+U finite-difference Γ-point phonons with their ground state (24 atoms, 24 k-points, spin-polarised): 11 min on 16 vCPUs (Intel Xeon).", "r²SCAN+U single point with Berry-phase polarisation, 37 runs (24 atoms, 75 k-points, spin-polarised): 9 to 72 s each on 16 vCPUs, summing to 28 min.", "HSE06 single point (24 atoms, 9 k-points, spin-polarised): 22 s on 16 vCPUs (AMD EPYC).", "HSE06 DFPT permittivity and Born charges with their ground state (24 atoms, 9 k-points, further k-points of its own for the field's response, spin-polarised): 3.5 min on 32 vCPUs (Intel Xeon).", "PBEsol+U single point (24 atoms, 24 k-points, spin-polarised): 25 s on 4 vCPUs (Intel Xeon).", "PBEsol+U single point (24 atoms, 120 k-points, spin-polarised): 13 s on 16 vCPUs (AMD EPYC).", "PBEsol+U relaxation (24 atoms, 24 k-points, spin-polarised, 5 steps): 21 s on 16 vCPUs (Intel Xeon).", "PBEsol+U single point with band energies, 2 runs (24 atoms, 120 k-points, spin-polarised): 29 s (bands at 19 k-points) and 62 s (bands at 44 k-points) on 16 vCPUs.", "PBEsol+U DFPT Γ-point phonons, permittivity and Born charges with their ground state (24 atoms, 48 k-points, further k-points of its own for the field's response, spin-polarised): 2.9 min on 16 vCPUs (AMD EPYC).", "Together these used 14 vCPU-hours."]}}